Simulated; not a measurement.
{"formula": "C2H2CdClN3", "space_group": "C2/c", "property": "relaxed structure and formation energy", "method": {"name": "r²SCAN+rVV10", "program": "dft", "known_error": "On molecular and organic crystals with hydrogen in our tests, none with a Hubbard U, it put 14 formation energies 0.1 eV per atom below their measured enthalpies, and made volumes 5% too small, on average. Its competing phases and elements may have used any of our builds. Put on one zero, their energies agreed within 0.13 meV per atom in nine of ten, but about one magnetic run in fifty ended in another state."}, "notes": ["The hull is built from a list of measured and predicted phases of these elements, in the same method. Most of those were relaxed by a learned potential and then loosely by DFT, which in a few left the potential's cell as it was.", "The formation energy leaves out zero-point energy, which matters with so much hydrogen.", "An organic compound can lie far above the hull and still keep, since its bonds change only over high barriers.", "The groups are judged by their atoms' distances, and leave out bonds to metals.", "A label such as Cd1 counts that element's sites, in the structure's order.", "The formation energy is relative to hcp Cd, graphite, N₂ molecules, H₂ molecules and Cl₂ molecules.", "Our list of phases has no other structure of this formula, so none was compared.", "The gap in r²SCAN+rVV10 is typically 20 to 30% too narrow, by our tests."], "values": {"formation_energy_eV_per_atom": -0.202, "energy_above_hull_meV_per_atom": 197, "cohesive_energy_eV_per_atom": 4.33, "band_gap_eV": 4.29, "gap_is_direct": false, "least_direct_gap_eV": 4.47, "density_g_per_cm3": 3.1, "volume_Å3_per_atom": 12.87, "magnetic_order": "none", "covalent_groups_of_non_metals_per_formula_unit": {"C2H2N3": 1}, "dimensions_of_bonding": 3, "is_polar": false, "nearest_neighbours_Å": {"C–H": 1.07, "N–N": 1.32, "Cd–N": 2.28, "Cd–Cl": 2.65}, "neighbours": {"Cd1 and Cd2": "3 N at 2.28 to 2.36 Å and 3 Cl at 2.65 to 2.73 Å [CdN₃Cl₃ octahedron, angles 84 to 100°]", "C1, C2 and C3": "1 H at 1.07 to 1.08 Å, 1 N at 1.34 to 1.35 Å and 1 C at 1.38 Å (N–C–C 107°)", "N1 and N4": "2 N at 1.32 to 1.33 Å (110° apart) and 1 Cd at 2.34 to 2.36 Å", "N2, N3 and N5": "1 N at 1.32 to 1.33 Å, 1 C at 1.34 to 1.35 Å (N–N–C 108°) and 1 Cd at 2.28 to 2.30 Å", "H1, H2 and H3": "1 C at 1.07 to 1.08 Å", "Cl1": "3 Cd (1 at 2.70 and 2 at 2.73 Å)", "Cl2": "3 Cd (1 at 2.65, 1 at 2.69 and 1 at 2.73 Å)"}, "shortest_distances_of_other_pairs_Å": {"Cd–Cd": 3.78}, "lowest_mixture_of_other_formulas": [{"formula": "Cd(NH3)2Cl2", "space_group": "C2/m", "share_of_atoms": 0.407, "formation_energy_eV_per_atom": -0.738, "structure_is_from": "the Materials Project"}, {"formula": "CdCN2", "space_group": "R-3m", "share_of_atoms": 0.222, "formation_energy_eV_per_atom": -0.051, "structure_is_from": "the Materials Project"}, {"formula": "C", "share_of_atoms": 0.167}, {"formula": "N2", "space_group": "P4_2/mnm", "share_of_atoms": 0.148, "formation_energy_eV_per_atom": -0.047, "structure_is_from": "the Materials Project"}, {"formula": "CdCl2", "space_group": "R-3m", "share_of_atoms": 0.056, "formation_energy_eV_per_atom": -1.429, "structure_is_from": "the Materials Project"}], "energy_above_that_mixture_meV_per_atom": 197}, "measured": ["Measured at 291 K: a = 8.711 Å, b = 13.709 Å, c = 11.816 Å and β = 93.08° (Zhou et al., CrystEngComm, 2009; COD 7200627). The relaxed volume is 1.4% smaller. In the measured cell, the relaxed fractional coordinates put every atom but H within 0.07 Å of its measured place, and every H within 0.21 Å. A measured place of H is often rough, above all where it was found with X-rays, which hardly see H and put it too near the atom that it is bonded to.", "Measured: volume 13.05 Å³/atom (291 K, diffraction)."], "structure": {"cell": {"a": 8.71, "b": 13.616, "c": 11.737, "beta": 93.35}, "sites": [["Cd", "4e", 0, 0.1278, 0.25], ["Cd", "8f", 0.1568, 0.2151, 0.6454], ["C", "8f", 0.0752, 0.4515, 0.2721], ["C", "8f", 0.1198, 0.3503, 0.9868], ["C", "8f", 0.2369, 0.1142, 0.036], ["N", "4e", 0, 0.301, 0.25], ["N", "8f", 0.0681, 0.2978, 0.8954], ["N", "8f", 0.1179, 0.357, 0.2853], ["N", "8f", 0.1735, 0.3013, 0.8186], ["N", "8f", 0.2074, 0.1456, 0.1413], ["H", "8f", 0.0522, 0.3592, 0.0599], ["H", "8f", 0.1526, 0.4891, 0.7939], ["H", "8f", 0.1572, 0.0693, 0.9854], ["Cl", "4e", 0, 0.9294, 0.25], ["Cl", "8f", 0.184, 0.133, 0.4424]], "relaxed_in": "r²SCAN+rVV10", "before_relaxation": {"source": "a measured one from the Crystallography Open Database", "space_group": "C2/c", "cell": {"a": 8.711, "b": 13.709, "c": 11.816, "beta": 93.08}, "sites": [["Cd", "4e", 0, 0.1267, 0.25], ["Cd", "8f", 0.157, 0.2156, 0.6456], ["C", "8f", 0.0745, 0.4467, 0.2724], ["C", "8f", 0.1197, 0.3507, 0.9825], ["C", "8f", 0.2399, 0.1133, 0.0408], ["N", "4e", 0, 0.2996, 0.25], ["N", "8f", 0.0691, 0.2963, 0.8934], ["N", "8f", 0.1178, 0.3544, 0.2858], ["N", "8f", 0.1725, 0.3018, 0.8168], ["N", "8f", 0.2085, 0.1437, 0.1446], ["H", "8f", 0.068, 0.3618, 0.0481], ["H", "8f", 0.1341, 0.4986, 0.7901], ["H", "8f", 0.1771, 0.0747, 0.993], ["Cl", "4e", 0, 0.9289, 0.25], ["Cl", "8f", 0.1806, 0.1352, 0.4433]]}}, "notes_on_the_results": {"notes": ["DFT reaches this structure both by itself and after a learned potential has taken the relaxation's first steps. No distortion of lower symmetry was looked for, except any that an order of spins or orbitals brings, so the crystal may be unstable against one.", "Through its 3 N and 3 Cl, Cd1 shares corners with 6 Cd (Cd–Cl–Cd 90 to 136°). Through its 3 N and 3 Cl, Cd2 shares an edge with 1 Cd, and corners with 4 Cd (Cd–Cl–Cd 88 to 136°). That count leaves out C.", "The relaxed crystal is itself among the listed phases, and the Materials Project or the COD lists a sample in its space group.", "No moments survive from a start with parallel spins.", "The band gap is indirect, from the zone-boundary point k = (0, 1, 0) to Γ. The least direct gap lies at Γ. Here k is in the reciprocal axes of the conventional cell."]}, "run_times": {"relaxation_and_ground_state": ["The learned potential PET-MAD, first guess at the structure, which DFT may not use (54 atoms): 16 s on 4 vCPUs (Intel Xeon).", "r²SCAN+rVV10 single point, 3 runs (54 atoms): from 17 s (18 k-points, spin-polarised) to 22 s (63 k-points) on 16 vCPUs (AMD EPYC), summing to 58 s.", "r²SCAN+rVV10 relaxation, 2 runs (54 atoms): 21 s (12 k-points, 7 steps) and 28 s (18 k-points, 8 steps) on 16 vCPUs (AMD EPYC).", "r²SCAN+rVV10 single point with band energies, 3 runs (54 atoms, 18 k-points): from 14 s (bands at 17 k-points) to 35 s (bands at 61 k-points) on 16 vCPUs (AMD EPYC), summing to 72 s.", "Together these used 49 vCPU-minutes."]}}